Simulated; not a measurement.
{"formula": "Ti3AlC2", "space_group": "P6_3/mmc", "property": "phonon-limited electrical resistivity", "method": {"name": "Harmonic phonons and their coupling to the electrons by linear response in r²SCAN, without spin–orbit coupling, and then the Boltzmann equation, whose result our own script scales to the converged plasma energy", "program": "dft", "known_error": "In our tests it gave 0.35 to 1.6 times the measured resistivities of 37 compounds, and typically 0.85 times."}, "notes": ["The mesh of phonons stands for a supercell 12 Å wide. The electrons' smearing of 0.4 eV, with which the phonons were calculated, can hide a weak charge-density wave. For the sums over the Fermi surface, the phonons and their coupling were interpolated onto a much denser mesh.", "The resistivity that is given without an axis is the inverse of the conductivity's mean over directions, the mean free path is a mean too, and the plasma energy a root mean square.", "The wire is a square one along the best of three directions at right angles, whose walls scatter every electron diffusely. Wires in other directions may differ: in our two tests on cubic metals, they gave up to 7% more in NiAl, and about twice as much in ReO₃.", "In our tests on 20 superconductors, λ in r²SCAN was typically 1.5 times the value inferred from experiment."], "caution": "Some of these results are doubtful; see the notes after them.", "structure": {"cell": {"a": 3.069, "c": 18.631}, "sites": [["Ti", "2a", 0, 0, 0], ["Ti", "4f", "1/3", "2/3", 0.1271], ["Al", "2b", 0, 0, 0.25], ["C", "4f", "1/3", "2/3", 0.5694]], "relaxed_in": "r²SCAN", "starting_structure": "a calculated one from the Materials Project"}, "values": {"resistivity_300K_microohm_cm": 17, "resistivity_by_axis_300K_microohm_cm": {"a": 12, "c": 63}, "resistivity_rise_300K_percent_per_K": 0.46, "resistivity_77K_microohm_cm": 1.0, "resistivity_of_8nm_wire_along_best_of_three_axes_300K_microohm_cm": 24, "current_weighted_mean_free_path_300K_nm": 12, "drude_lifetime_300K_fs": 27, "electronic_thermal_conductivity_by_wiedemann_franz_300K_W_per_m_K": 43, "plasma_energy_eV": 3.3, "plasma_energy_by_axis_eV": {"a": 3.9, "c": 1.6}, "root_mean_square_fermi_speed_1e6_m_per_s": 0.42, "states_of_both_spins_at_fermi_level_per_eV_per_atom": 0.3, "electron_phonon_coupling_lambda": 0.19, "transport_electron_phonon_coupling": 0.2, "phonon_energy_below_which_half_of_the_transport_coupling_lies_meV": 34, "phonon_energy_below_which_half_of_the_resistivity_at_77K_lies_meV": 24}, "measured": ["The measured resistivity is 35 μΩ cm, at room temperature, on a polycrystal of Ti₃Al₁.₁C₁.₈ (Tzenov and Barsoum, Journal of the American Ceramic Society, 2000).", "A measured resistivity includes scattering by defects, and in a magnet by spins.", "Measured: resistivity 39 μΩ cm (polycrystal, 95.3% dense, pressureless sintered).", "Measured: resistivity 40 μΩ cm (hexagonal 312 MAX phase, ceramic, 300 K, literature transport measurement).", "Measured: resistivity 99 μΩ cm (ceramic, along c).", "Measured: resistivity 38.7 μΩ cm (312 MAX phase, 300 K).", "Measured: resistivity 35.3 μΩ cm (312 MAX phase, 300 K)."], "ground_state": {"method": "r²SCAN", "program": "dft", "energy_above_hull_meV_per_atom": 0, "magnetic_order": "none"}, "notes_on_the_results": {"notes": ["The density of states is averaged over much less than 0.1 eV, and a mean over that range differs from it.", "In μΩ cm, the resistivity is 1207 times the transport coupling, λ_tr, over the square of the plasma energy in eV, times 0.81 for how fully 300 K excites the phonons, and times 0.93 for the rest: the current favours the states that scatter least, and the bands change within kT of the Fermi level. The rise with temperature and the value at 77 K are by Ziman's formula, which at 77 K lay 10 to 80% above the full Boltzmann equation in our tests.", "The mean free path isn't scaled to the converged plasma energy, and its convergence with the mesh for the Fermi surface wasn't checked. With an eighth of the points on the mesh for the Fermi surface, the resistivity comes out within 1%, and the wire's differs by 5%. The full mesh's density of states is within 3% of the converged one. The phonons' own mesh wasn't refined. At q = (0, 0, 0.5) and q = (0.5, 0, 0.5) in the reciprocal axes of the cell that is given, where a distortion would double the primitive cell, the phonons are merely interpolated, so an instability there could be missed."]}, "run_times": {"this_property": ["r²SCAN single point, 2 runs (12 atoms): 10 s (128 k-points) and 13 s (768 k-points) on 4 vCPUs (AMD EPYC).", "r²SCAN relaxation (12 atoms, 288 k-points, 2 steps): 6 s on 16 vCPUs (AMD EPYC).", "r²SCAN DFPT electron–phonon coupling with its ground state, Boltzmann resistivity and Eliashberg equations (12 atoms, 432 k-points, 16-point q-mesh, 8,192-point fine k- and q-mesh): 1.8 h on 60 vCPUs (Intel Xeon).", "Together these used 109 vCPU-hours."]}}